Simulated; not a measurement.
{"formula": "HgPuH2Cl8", "space_group": "P-1", "property": "magnetic ground state among collinear orders", "method": {"name": "r²SCAN+rVV10", "program": "dft", "known_error": "On compounds of Ce, Yb and the actinides in our tests, it told rightly whether a magnet has a net moment or is an antiferromagnet in 29 of 41, and gave moments to 30 of 43 that have no magnetic order."}, "notes": ["The moments are spins alone, and a site's is that within a sphere whose radius is about 0.4 of its atom's shortest bond.", "The values with spin–orbit coupling rest on a further run, with no atom moved and the spins started along c. All the others leave it out. A small change in an actinide's spin doesn't show that the coupling matters little.", "A partly filled 5f shell has several states in r²SCAN, and a calculation can end in one that is up to 0.1 eV per atom above the lowest, with another gap and another ranking of the magnetic orders.", "The moments on plutonium are the spins alone, without the orbital moment, which opposes the spin and is usually as large or larger. The real moments on plutonium, and their order, may be quite different, or they may vanish.", "r²SCAN puts the filled 5f levels of plutonium too high and the empty ones too low, so the real gap may be much wider than r²SCAN's, as it was by 1.5 to 2 eV in our tests of three dioxides."], "caution": "Some of these results are doubtful; see the notes after them.", "structure": {"cell": {"a": 6.11, "b": 6.464, "c": 7.617, "alpha": 90.03, "beta": 90.21, "gamma": 87.82}, "sites": [["Hg", "1a", 0, 0, 0], ["Pu", "1b", 0, 0, 0.5], ["H", "2i", 0.2655, 0.3427, 0.1896], ["Cl", "2i", 0.2411, 0.8231, 0.2518], ["Cl", "2i", 0.245, 0.8345, 0.7539], ["Cl", "2i", 0.246, 0.3103, 0.471], ["Cl", "2i", 0.2666, 0.3426, 0.0166]], "relaxed_in": "r²SCAN+rVV10", "starting_structure": "a calculated one from the Alexandria database"}, "values": {"magnetic_order": "ferromagnetic", "kind_of_order_is_decided_in_this_method": false, "net_moment_μB_per_formula_unit": 4.0, "magnetisation_T": 0.16, "site_moments_μB": {"Pu": 3.85}, "with_spin_orbit": {"sizes_of_spin_moments_μB": {"Pu": 3.66}, "net_spin_moment_μB_per_formula_unit": 3.85}, "without_it_on_the_same_k_points": {"sizes_of_spin_moments_μB": {"Pu": 3.85}, "net_spin_moment_μB_per_formula_unit": 4.0}, "list_of_orders": [{"order": "parallel spins", "energy_meV_per_magnetic_atom": 0}, {"order": "spins opposed in all of the Pu–Pu pairs at 6.11 Å, none at 6.46 Å and none at 7.62 Å", "energy_meV_per_magnetic_atom": 0.1}, {"order": "spins opposed in none of the Pu–Pu pairs at 6.11 Å, none at 6.46 Å and all at 7.62 Å", "energy_meV_per_magnetic_atom": 0.1}, {"order": "spins opposed in none of the Pu–Pu pairs at 6.11 Å, all at 6.46 Å and all at 7.62 Å", "energy_meV_per_magnetic_atom": 0.1}]}, "ground_state": {"method": "r²SCAN+rVV10", "program": "dft", "energy_above_hull_meV_per_atom": 44}, "notes_on_the_results": {"notes": ["By their coarse meshes of k-points, the list's energies can be several meV off.", "The lowest orders that were compared lie within 1 meV per magnetic atom of each other, so in this method the crystal would order only below about 10 K, if at all, unless other pairs of spins couple more strongly.", "The magnetic order is undecided, since the lowest states are too close to rank with confidence. One of them has opposed spins and no net moment, and the values are for another.", "This is the lowest state found from 12 collinear starts. The list's distances and energies, per Pu, are from rougher runs with fewer k-points, on the structure relaxed from parallel spins. With the full k-points, and relaxed only where that promised a gain, the best other state lies within 0.1 meV per Pu of it. In the rougher runs, an opposed order at +0.1 meV per Pu has a gap in r²SCAN+rVV10 that is 0.06 eV wider than parallel spins'. The list leaves out further states, from +0.2 up."]}}